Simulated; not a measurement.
{"formula": "NaBiGeCl6", "space_group": "P4_2nm", "property": "relaxed structure and formation energy", "method": {"name": "r²SCAN+rVV10", "program": "dft"}, "notes": ["A learned potential took the relaxation's first steps, and DFT finished it. No distortion of lower symmetry was looked for, except any that an order of spins or orbitals brings, so the crystal may be unstable against one.", "The values with spin–orbit coupling rest on a further run, with no atom moved. All the others leave it out. In our tests on four compounds of Pb, formation energies lay 0.12 eV per atom below measured enthalpies on average without the coupling, and 0.03 below with it.", "The hull is built from a list of measured and predicted phases of these elements, in the same method. Most of those were relaxed by a learned potential and then loosely by DFT, which in a few left the potential's cell as it was.", "Without spin–orbit coupling, which lowers free atoms of Tl, Pb, Bi and Po, the cohesive energy is too high.", "A label such as Cl1 counts that element's sites, in the structure's order.", "Our list of phases has no other structure of this formula, so none was compared.", "Without spin–orbit coupling, the gap in r²SCAN+rVV10 of a compound of Pb, Bi or Po can be far wider than the real one, as it is in PbTe and Bi₂Te₃.", "With spin–orbit coupling a gap in r²SCAN+rVV10 is usually too narrow, so it needn't be nearer the real one than the gap without."], "structure": {"cell": {"a": 6.37, "c": 12.179}, "sites": [["Na", "2a", 0, 0, 0], ["Bi", "2a", 0, 0, 0.3328], ["Ge", "2a", 0, 0, 0.6663], ["Cl", "4c", 0.1956, 0.1956, 0.5045], ["Cl", "4c", 0.1991, 0.1991, 0.829], ["Cl", "4c", 0.2045, 0.2045, 0.1694]], "relaxed_in": "r²SCAN+rVV10", "before_relaxation": {"source": "a calculated one from the Alexandria database", "space_group": "P4_2nm", "cell": {"a": 6.502, "c": 12.374}, "sites": [["Na", "2a", 0, 0, 0], ["Bi", "2a", 0, 0, 0.3326], ["Ge", "2a", 0, 0, 0.667], ["Cl", "4c", 0.1906, 0.1906, 0.5047], ["Cl", "4c", 0.2015, 0.2015, 0.8275], ["Cl", "4c", 0.2044, 0.2044, 0.1724]]}}, "values": {"formation_energy_eV_per_atom": -1.307, "energy_above_hull_meV_per_atom": 39, "cohesive_energy_eV_per_atom": 3.04, "band_gap_eV": 3.03, "gap_is_direct": true, "least_direct_gap_eV": 3.03, "density_g_per_cm3": 3.48, "volume_Å3_per_atom": 27.45, "magnetic_order": "none", "formation_energy_with_spin_orbit_eV_per_atom": -1.257, "band_gap_with_spin_orbit_eV": 2.07, "least_direct_gap_with_spin_orbit_eV": 2.26, "dimensions_of_bonding": 3, "is_polar": true, "nearest_neighbours_Å": {"Ge–Cl": 2.64, "Bi–Cl": 2.71, "Na–Cl": 2.74}, "neighbours": {"Na": "6 Cl (2 at 2.74, 2 at 2.75 and 2 at 2.77 Å) [NaCl₆ octahedron, angles 81 to 98°]", "Bi": "6 Cl (4 at 2.71 and 2 at 2.73 Å) [BiCl₆ octahedron, angles 80 to 97°]", "Ge": "6 Cl (2 at 2.64, 2 at 2.66 and 2 at 2.67 Å) [GeCl₆ octahedron, angles 84 to 96°]", "Cl1": "1 Ge at 2.64 Å, 1 Bi at 2.73 Å and 1 Na at 2.74 Å", "Cl2": "1 Ge at 2.67 Å, 1 Bi at 2.71 Å and 1 Na at 2.75 Å", "Cl3": "1 Ge at 2.66 Å, 1 Bi at 2.71 Å and 1 Na at 2.77 Å"}, "lowest_mixture_of_other_formulas": [{"formula": "NaBiCl4", "space_group": "P-1", "share_of_atoms": 0.667, "formation_energy_eV_per_atom": -1.537, "structure_is_from": "our own calculations"}, {"formula": "GeCl4", "space_group": "P2_1/c", "share_of_atoms": 0.278, "formation_energy_eV_per_atom": -1.155, "structure_is_from": "the Materials Project"}, {"formula": "Ge", "share_of_atoms": 0.056}], "energy_above_that_mixture_meV_per_atom": 39}, "notes_on_the_results": {"notes": ["Through its 6 Cl, Na shares edges with 1 Bi and 1 Ge, and corners with 4 Bi and 4 Ge. Through its 6 Cl, Bi shares edges with 1 Na and 1 Ge, and corners with 4 Na and 4 Ge. Through its 6 Cl, Ge shares edges with 1 Na and 1 Bi, and corners with 4 Na and 4 Bi.", "The formation energy is relative to bcc Na, rhombohedral Bi, diamond Ge and Cl₂ molecules.", "No moments survive from a start with parallel spins.", "The band gap is direct, at Γ."], "on_the_method": {"known_error": "On compounds with a large volume per atom in our tests, it missed measured formation enthalpies by 0.06 eV per atom and volumes by 1.7% on average. Its competing phases and elements may have used any of our builds. Put on one zero, their energies agreed within 0.13 meV per atom in nine of ten, but about one magnetic run in fifty ended in another state."}}, "run_times": {"relaxation_and_ground_state": ["The learned potential PET-MAD, first guess at the structure, which DFT may not use (18 atoms): 13 s on 4 vCPUs (AMD EPYC).", "r²SCAN+rVV10 single point, 3 runs (18 atoms): from 20 s (18 k-points) to 40 s (72 k-points) on 4 vCPUs (Intel Xeon), summing to 95 s.", "r²SCAN+rVV10 relaxation (18 atoms, 18 k-points, 7 steps): 52 s on 4 vCPUs (Intel Xeon).", "r²SCAN+rVV10 single point with band energies (18 atoms, 18 k-points, bands at 30 k-points): 13 s on 16 vCPUs (Intel Xeon).", "r²SCAN+rVV10 single point with band energies (18 atoms, 18 k-points, bands at 7 k-points): 33 s on 4 vCPUs (Intel Xeon).", "r²SCAN+rVV10+SOC single point with band energies, 2 runs (18 atoms, 18 k-points): 23 s (with a search for the band edges over many further k-points) and 28 s (bands at 8 k-points) on 16 vCPUs (Intel Xeon).", "Together these used 30 vCPU-minutes."]}}